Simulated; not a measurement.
{"formula": "MnFeAl2", "space_group": "P4/mmm", "property": "optical response and colour of a metal", "method": {"name": "r²SCAN", "program": "dft", "known_error": "In our tests on 21 metals, its reflectance near 633 nm missed the measured one by 4 percentage points in the median, but by 19 to 28 in copper, TiN and AuAl₂, and in an earlier test by 38 in VN."}, "notes": ["The spectrum is that of independent particles, without local fields or spin–orbit coupling. The free electrons' damping isn't calculated, but taken as 0.1 eV. The transitions between bands are smeared by 0.1 eV, and their lifetimes, which would smooth peaks and dips, are left out.", "A reflectance is a flat surface's at normal incidence, and the colour is that of its mirror reflection in daylight. They and ε are means over polarisations. The film is free-standing and has that mean ε, and the sunlight is AM1.5G. The sphere is far smaller than the wavelength, and a value for a range is a mean over photon energy. The dip is the lowest clear local minimum from 390 to 750 nm, and its place is only rough.", "These are the figures of the magnetic order that is given, and can change much with that order. The plasma energy and colour can be far off if the moments are false.", "The lowest plasmon is taken as the first energy at which ε₁ rises through zero with an ε₂ under 2, or under 5 if that zero is sharp. The strongest peak of energy loss can lie far higher. Over 8 eV ε₁ often grazes zero, so the plasmon can be many eV wide, and another zero could have counted. Its energy hasn't been tested against measurement.", "The remaining notes are on the crystal's structure and ground state.", "r²SCAN can give a metal moments that are too large, or that the real one lacks, and can choose the wrong order."], "structure": {"cell": {"a": 3.812, "c": 3.677}, "sites": [["Mn", "1a", 0, 0, 0], ["Fe", "1c", 0.5, 0.5, 0], ["Al", "2e", 0, 0.5, 0.5]], "relaxed_in": "r²SCAN", "starting_structure": "a calculated one from the Alexandria database"}, "values": {"unscreened_plasma_energy_of_free_electrons_eV": 3.22, "polarisation_of_plasmon_and_onset": "none, as they are those of the mean ε", "lowest_plasmon_eV": 17.7, "interband_onset_eV": null, "reflectance_percent": {"450 nm": 46, "550 nm": 51, "633 nm": 50, "650 nm": 51}, "permittivity_at_633_nm": {"ε1": 3.9, "ε2": 19}, "dip_in_reflectance": {"wavelength_nm": 440, "reflectance_percent": 46}, "interband_ε2": {"0.5 eV": 55, "0.75 eV": 32, "1 eV": 32, "1.25 eV": 31, "1.5 eV": 28, "2 eV": 19, "3 eV": 16, "5 eV": 12}, "colour_CIELAB": {"L*": 77, "a*": -3, "b*": 3, "C*": 4}, "sunlight_absorbed_by_an_opaque_piece_percent": 45, "daylight_through_a_10_nm_film_percent": 22, "width_of_hyperbolic_range_eV": 0.0, "absorption_of_a_small_sphere_in_water_um2_per_um3": {"400 to 700 nm": 13, "700 to 1350 nm": 4.6}, "mean_interband_ε2_from_800_to_2500_nm": 34}, "ground_state": {"method": "r²SCAN", "program": "dft", "energy_above_hull_meV_per_atom": 0, "magnetic_order": "antiferromagnetic"}, "notes_on_the_results": {"notes": ["The free electrons' plasma energy is 3.22 eV (3.2 across c and 3.3 along c). The mean ε₁ first rises through zero at 0.69 eV, but with an ε₂ of 37 that is too damped to count as a plasmon. The lowest zero that is sharp, or has little loss, is the plasmon at 17.70 eV.", "Up to 8 eV, the mean ε₂ of the transitions between bands has local peaks of 55 at 0.5 eV and 12 at 5.0 eV. It is already over 1 at 0.3 eV, the lowest energy that is looked at, so no onset is given. A clear window, in which it stays under 1 just above the plasmon, is looked for only where the plasmon lies under 5 eV.", "The absorption of a small sphere of it in water has no strong, clear peak between 0.5 and 5 eV, but rises to 41 μm² per μm³ by 5 eV. The sphere's plasmon needs ε₁ near −3.5 and a small ε₂.", "From 3.99 eV to 5.04 eV, ε₁ is negative for one polarisation and positive for another, and that is the widest of several such stretches. But to count as hyperbolic it has to be larger in size than ε₂ in both, and no such range is 0.05 eV wide. Within that stretch it comes nearest at 4.46 eV, where ε is 1.6 + 9.2i across c and −1.6 + 9.3i along c."]}, "run_times": {"this_property": ["r²SCAN single point with independent-particle optics (8 atoms, 810 k-points, 405-point k-mesh for the optics, 92 bands, k·p interpolation between the k-points, spin-polarised): 1.7 min on 4 vCPUs (AMD EPYC)."]}}